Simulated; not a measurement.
{"formula": "Cu2P7", "space_group": "C2/m", "property": "point defect", "of": {"defect": "N on P's site", "site": ["P", "8j", 0.1195, 0.3425, 0.1692]}, "method": {"name": "r²SCAN supercell at one k-point, searched from several starting structures in PBEsol, corrected for its size, and set against HSE06's band edges", "program": "VASP 6.6.1, with our DFT code for the band edges and the permittivity, and pydefect 0.10.1 for the correction"}, "notes": ["N₂ is taken as no richer than at 1000 K and 1 bar, and all else is at 0 K."], "structure": {"cell": {"a": 12.646, "b": 7.243, "c": 14.646, "beta": 107.51}, "sites": [["Cu", "4i", 0.0337, 0, 0.3557], ["Cu", "4i", 0.1562, 0, 0.9669], ["Cu", "4i", 0.2813, 0, 0.5732], ["Cu", "4i", 0.3809, 0, 0.2061], ["P", "4i", 0.1042, 0, 0.796], ["P", "4i", 0.2233, 0, 0.4074], ["P", "4i", 0.3462, 0, 0.0442], ["P", "4i", 0.472, 0, 0.6445], ["P", "8j", 0.0192, 0.2538, 0.5781], ["P", "8j", 0.0924, 0.2646, 0.0181], ["P", "8j", 0.1195, 0.3425, 0.1692], ["P", "8j", 0.2017, 0.2422, 0.6225], ["P", "8j", 0.2053, 0.2346, 0.7758]], "relaxed_in": "r²SCAN", "starting_structure": "a calculated one from the Materials Project"}, "values": {"host_band_gap_eV": 1.29, "stable_charges": [0, -1], "transition_levels": [{"charges": "0/-1", "above_valence_band_eV": 1.19, "below_conduction_band_eV": 0.1}], "formation_energy_with_fermi_level_at_valence_band_top_eV": {"0": 1.54, "-1": 2.73, "-2": 4.1}, "formation_energy_with_fermi_level_in_mid_gap_eV": 1.54, "growth_for_these_energies": {"favours_the_defect": "most", "chemical_potentials_from_elements_at_0_K_eV": {"N": -1.03, "P": -0.12}, "in_equilibrium_with": ["N₂ gas at 1000 K and 1 bar", "solid CuP₂ from the Materials Project"]}, "unpaired_electrons": {"0": 0, "-1": 1}}, "ground_state": {"method": "r²SCAN", "program": "our DFT code", "energy_above_hull_meV_per_atom": 0, "magnetic_order": "none"}, "notes_on_the_results": {"notes": ["Charges from +2 to −2 were calculated, in a supercell of 108 atoms whose images lie 12.6 Å apart. There, at one mean-value k-point, away from Γ, VASP relaxed 16 defect structures with PBEsol, and then, with r²SCAN, the best at each charge that the defect held. A relaxation stops, often at its first step in the second functional, once it is predicted to gain under 4 meV more in the first or 8 meV in the second, and that gain is counted. One that runs out of steps may have up to 50 meV left. The size correction (after Kumagai and Oba) uses a static permittivity of 12.8 to 13.3 by axis. Of three sites it is on the one that is lowest at a charge of 0, by 0.44 and 0.46 eV in PBEsol. Its other charges were started only there, and on another site its levels may differ. Of the nine sites that P has, only three were calculated.", "Aligned by the mean electrostatic potential, HSE06's valence-band top lies 0.43 eV below r²SCAN's, and its conduction-band bottom 0.04 eV above r²SCAN's, whose gap is 0.82 eV with the supercell's settings. Unless it is said below, a deep level stays put while those edges move, so its depth changes by that edge's shift.", "At a charge of 0, it has 3 P at 1.75 to 1.80 Å, where P had 3 P at 2.19 to 2.28 Å, and lies 0.7 Å off the site. At a charge of −1, with one unpaired electron and 54% of the atoms' spin on one P and one N, it has 2 P at 1.63 Å, where P had 3 P at 2.19 to 2.28 Å (of which 1 P is now 3.16 Å away), and lies 0.7 Å off the site.", "At a charge of −2, where it isn't stable, the last carriers may be the band's own, which only so small a cell holds near the defect. The level (0/−1) lies so near the conduction-band bottom that the charge −1 may not be stable. An electron that might trap itself beside it wasn't sought. Only the nearest neighbours are listed, so longer bonds may be left out.", "The remaining notes are on the crystal's structure and ground state.", "At its size, the gap in r²SCAN is typically 20 to 40% too narrow, by our tests, and can be under half the real one."], "on_the_method": {"known_error": "This sort of defect wasn't checked systematically, but donors' levels deeper than 0.1 eV were 0.4 eV from measured ones on average, and anion vacancies' 0.6 eV; formation energies were 0.5 eV off for Schottky and Frenkel pairs, nearly all in halides, and a like calculation of neutral oxygen vacancies was 0.8 eV off."}}, "run_times": {"this_property": ["Our DFT code, r²SCAN single point (36 atoms, 15 k-points): 27 s on 4 vCPUs (Intel Xeon Platinum 8223CL).", "Our DFT code, HSE06 single point with band energies (36 atoms, 30 k-points, bands at 1 k-point): 8.2 min on 32 vCPUs (Intel Xeon).", "Our DFT code, r²SCAN single point with band energies (36 atoms, 32 k-points, bands at 4 k-points): 19 s on 4 vCPUs (AMD EPYC 9R45).", "Our DFT code, r²SCAN DFPT Γ-point phonons, permittivity and Born charges with their ground state (36 atoms, 64 k-points, further k-points of its own for the field's response): 10 min on 16 vCPUs (Intel Xeon 6975P-C).", "pydefect, finite-size charge corrections, 14 runs: 2 to 3 s each on 4 vCPUs, summing to 30 s.", "Its runs, timed or not, include those on the perfect crystal, and any on an element, but not those behind its hull of competing phases."]}}